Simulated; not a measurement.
{"formula": "Ba4AsOTe", "space_group": "Cmcm", "property": "electric field gradients and quadrupole couplings", "method": {"name": "r²SCAN+rVV10", "program": "dft", "known_error": "In our tests on 74 crystals, 83 quadrupole couplings of various elements lay typically 10% from the measured ones, and within 25% four times in five, though small ones can be far off."}, "notes": ["The gradients are for atoms at rest. Vzz is the tensor's principal value of largest size. A coupling is the size of eQVzz/h, for the isotope's tabulated quadrupole moment Q (Stone, IAEA, INDC(NDS)-0833, 2021). A site's number counts its element's sites in the structure's order.", "Spin–orbit coupling is left out, which can move the gradients at and beside Te. In our tests it moved some heavy elements' by next to nothing, and Bi's in Bi₂Se₃ by over half.", "At Ba1, Ba2, Ba3, O and Te, a coarser mesh of k-points may change the gradient by up to a quarter, or by 0.04 × 10²¹ V/m² where it is small."], "caution": "Some of these results are doubtful; see the notes after them.", "values": {"sites": {"Ba1": {"Vzz_1e21_V_per_m2": 1.3, "asymmetry": 0.85, "isotope": "137Ba", "quadrupole_coupling_size_MHz": 7.43, "highest_NQR_line_MHz": 4.14}, "Ba2": {"Vzz_1e21_V_per_m2": -10.8, "asymmetry": 0.35, "isotope": "137Ba", "quadrupole_coupling_size_MHz": 61.7, "highest_NQR_line_MHz": 31.5}, "Ba3": {"Vzz_1e21_V_per_m2": -22.7, "asymmetry": 0.42, "isotope": "137Ba", "quadrupole_coupling_size_MHz": 130, "highest_NQR_line_MHz": 66.6}, "As": {"Vzz_1e21_V_per_m2": -4.79, "asymmetry": 0.93, "Vzz_axis": "along b (towards a neighbouring Ba)", "isotope": "75As", "quadrupole_coupling_size_MHz": 36.0, "highest_NQR_line_MHz": 20.5}, "O": {"Vzz_1e21_V_per_m2": 3.39, "asymmetry": 0.09, "isotope": "17O", "quadrupole_coupling_size_MHz": 2.1, "highest_NQR_line_MHz": 0.628}, "Te": {"Vzz_1e21_V_per_m2": 5.01, "asymmetry": 0.35}}}, "structure": {"cell": {"a": 7.256, "b": 18.063, "c": 7.249}, "sites": [["Ba", "4c", 0, 0.0591, 0.25], ["Ba", "4c", 0, 0.4164, 0.25], ["Ba", "8d", 0.25, 0.25, 0], ["As", "4c", 0, 0.8817, 0.25], ["O", "4c", 0, 0.273, 0.25], ["Te", "4c", 0, 0.611, 0.25]], "relaxed_in": "r²SCAN+rVV10", "starting_structure": "a calculated one from the Alexandria database"}, "ground_state": {"method": "r²SCAN+rVV10", "program": "dft", "energy_above_hull_meV_per_atom": 81, "magnetic_order": "none"}, "notes_on_the_results": {"notes": ["By Löwdin's projections, As's p orbital along the axis of Vzz holds 1.34 electrons, and the two across it 1.33 each on average. These counts move charge from anions to cations, so they compare only between sites with like neighbours, and to about 0.03 electron. In our tests an imbalance of under 0.2 electron followed the gradient poorly.", "Where the asymmetry is near 1, Vzz's sign and axis say little."]}, "run_times": {"this_property": ["r²SCAN+rVV10 single point with electric field gradients, 2 runs (14 atoms): 27 s (200 k-points) and 52 s (420 k-points) on 16 vCPUs (Intel Xeon).", "r²SCAN+rVV10 single point (14 atoms, 200 k-points): 34 s on 16 vCPUs (Intel Xeon).", "Together these used 30 vCPU-minutes."]}}